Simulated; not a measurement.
{"formula": "Sc3Hf5P8", "space_group": "R-3m", "property": "optical response and colour of a metal", "method": {"name": "r²SCAN", "program": "dft", "known_error": "In our tests on 21 metals, its reflectance near 633 nm missed the measured one by 4 percentage points in the median, but by 19 to 28 in copper, TiN and AuAl₂, and in an earlier test by 38 in VN."}, "notes": ["The spectrum is that of independent particles, without local fields or spin–orbit coupling. The free electrons' damping isn't calculated, but taken as 0.1 eV. The transitions between bands are smeared by 0.1 eV, and their lifetimes, which would smooth peaks and dips, are left out.", "A reflectance is a flat surface's at normal incidence, and the colour is that of its mirror reflection in daylight. They and ε are means over polarisations. The film is free-standing and has that mean ε, and the sunlight is AM1.5G. The sphere is far smaller than the wavelength, and a value for a range is a mean over photon energy. The dip is the lowest clear local minimum from 390 to 750 nm, and its place is only rough.", "The lowest plasmon is taken as the first energy at which ε₁ rises through zero with an ε₂ under 2, or under 5 if that zero is sharp. The strongest peak of energy loss can lie far higher. Over 8 eV ε₁ often grazes zero, so the plasmon can be many eV wide, and another zero could have counted. Its energy hasn't been tested against measurement."], "values": {"unscreened_plasma_energy_of_free_electrons_eV": 5.23, "least_unscreened_plasma_energy_over_polarisations_eV": 5.11, "polarisation_of_plasmon_and_onset": "none, as they are those of the mean ε", "lowest_plasmon_eV": 19.05, "interband_onset_eV": null, "reflectance_percent": {"450 nm": 37, "550 nm": 34, "633 nm": 31, "650 nm": 31}, "permittivity_at_633_nm": {"ε1": 3.0, "ε2": 7.3}, "dip_in_reflectance": {"wavelength_nm": 630, "reflectance_percent": 31}, "interband_ε2": {"0.5 eV": 27, "0.75 eV": 10, "1 eV": 6.8, "1.25 eV": 6.1, "1.5 eV": 6.0, "2 eV": 7.1, "3 eV": 10, "5 eV": 9.9}, "colour_CIELAB": {"L*": 64, "a*": -1, "b*": -4, "C*": 4}, "sunlight_absorbed_by_an_opaque_piece_percent": 47, "daylight_through_a_10_nm_film_percent": 45, "width_of_hyperbolic_range_eV": 0.0, "absorption_of_a_small_sphere_in_water_um2_per_um3": {"400 to 700 nm": 16, "700 to 1350 nm": 13}, "mean_interband_ε2_from_800_to_2500_nm": 9.2}, "structure": {"cell": {"a": 7.421, "c": 18.223}, "sites": [["Sc", "9d", 0.5, 0, 0.5], ["Hf", "3a", 0, 0, 0], ["Hf", "3b", 0, 0, 0.5], ["Hf", "9e", 0.5, 0, 0], ["P", "6c", 0, 0, 0.2508], ["P", "18h", 0.1662, 0.8338, 0.5838]], "relaxed_in": "r²SCAN", "starting_structure": "a calculated one from the Alexandria database"}, "ground_state": {"method": "r²SCAN", "program": "dft", "energy_above_hull_meV_per_atom": 20, "magnetic_order": "none"}, "notes_on_the_results": {"notes": ["The free electrons' plasma energy is 5.23 eV (5.3 across c and 5.1 along c). The mean ε₁ first rises through zero at 1.72 eV, but with an ε₂ of 6.9 that is too damped to count as a plasmon. The lowest zero that is sharp, or has little loss, is the plasmon at 19.05 eV.", "Up to 8 eV, the mean ε₂ of the transitions between bands has a local peak of 11 at 3.9 eV. It is already over 1 at 0.3 eV, the lowest energy that is looked at, so no onset is given. A clear window, in which it stays under 1 just above the plasmon, is looked for only where the plasmon lies under 5 eV.", "Between 0.5 and 5 eV, a small sphere of it in water absorbs with its most prominent peak at 1.56 eV, where its cross-section for each volume is 25 μm² per μm³ and ε is −3.0 + 6.6i for the polarisation that absorbs most. By 5 eV that cross-section has risen further, to 43. The sphere's plasmon needs ε₁ near −3.5 and a small ε₂."]}, "run_times": {"this_property": ["r²SCAN single point with independent-particle optics (16 atoms, 6×6×6 k-mesh, 230 bands, k·p interpolation between the k-points): 2.7 min on 4 vCPUs (AMD EPYC)."]}}